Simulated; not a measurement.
{"formula": "AuPb2", "space_group": "I4/mcm", "property": "electric field gradients and quadrupole couplings", "method": {"name": "r²SCAN", "program": "dft", "known_error": "These runs use's own PAW data, which differ from the ground state's."}, "notes": ["The gradients are for atoms at rest. Vzz is the tensor's principal value of largest size. A coupling is the size of eQVzz/h, for the isotope's tabulated quadrupole moment Q (Stone, IAEA, INDC(NDS)-0833, 2021).", "Spin–orbit coupling is left out, which can move the gradients at and beside Au and Pb. In our tests it moved some heavy elements' by next to nothing, and Bi's in Bi₂Se₃ by over half.", "We haven't compared a gradient at Pb with measurement, so the known error doesn't cover it."], "caution": "Some of these results are doubtful; see the notes after them.", "structure": {"cell": {"a": 7.403, "c": 5.742}, "sites": [["Au", "4a", 0, 0, 0.25], ["Pb", "8h", 0.1602, 0.6602, 0]], "relaxed_in": "r²SCAN", "starting_structure": "a measured one from the Crystallography Open Database"}, "values": {"sites": {"Au": {"Vzz_1e21_V_per_m2": -15.3, "asymmetry": 0.0, "Vzz_axis": "along c (towards a neighbouring Au)", "isotope": "197Au", "quadrupole_coupling_size_MHz": 202, "highest_NQR_line_MHz": 101}, "Pb": {"Vzz_1e21_V_per_m2": 5.1, "asymmetry": 0.44}}}, "ground_state": {"method": "r²SCAN", "program": "dft", "energy_above_hull_meV_per_atom": 0, "magnetic_order": "none"}, "notes_on_the_results": {"notes": ["By Löwdin's projections in the DFT code, Au's d orbitals hold 9.69 electrons, and dxy + dx²−y² − (dxz + dyz)/2 − dz² is 0.00, with z along the axis of Vzz. These counts move charge from anions to cations, so they compare only between sites with like neighbours, and to about 0.03 electron. A positive imbalance makes Vzz more positive, but uneven p orbitals, which aren't counted, often outweigh it.", "The gradient at Au is less sure than the known error says. Those of linear gold(I) were 11 to 38% too small, and those of square-planar gold(III) up to 1.9 mm/s off, most of all where the measured one is near zero.", "At Pb, a coarser mesh of k-points may change the gradient by up to a quarter, or by 0.04 × 10²¹ V/m² where it is small.", "The remaining notes are on the crystal's structure and ground state.", "Learned potentials relaxed some other structures of this formula and put them higher, and DFT didn't calculate them, so one may still be lower."]}, "run_times": {"this_property": ["r²SCAN single point with electric field gradients (6 atoms, 14×14×14 k-mesh): 48 s on 4 vCPUs (Intel Xeon).", "r²SCAN single point with electric field gradients on a coarser k-mesh as a check (6 atoms, 11×11×11 k-mesh): 8 s on 4 vCPUs (AMD EPYC).", "r²SCAN single point (6 atoms, 9×9×9 k-mesh): 17 s on 4 vCPUs (AMD EPYC).", "Together these used 4.9 vCPU-minutes."]}}